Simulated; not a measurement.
{"material": "Rh(111) on ZrO₂(−111) (baddeleyite structure)", "family": "metal films on oxides and halides", "design": {"metal": "Rh(111)", "substrate": "ZrO2(-111)"}, "interface": "Rh(111) on ZrO₂(−111) (baddeleyite structure)", "metal_structure": "fcc", "model": "A clean film on a clean face, at 0 K. It is strained to a common cell with at least six of its atoms to a layer, and never to a smaller one or a multiple of that, even where the two lattices match, so it usually meets the face at many different sites. The work of adhesion is the work to part them, or twice the metal's surface energy if that is less. The contact angle follows from it by the Young–Dupré equation.", "method": "r²SCAN+rVV10 with PAW at 450 eV, in the DFT code. The learned potential PET-MAD searched for the face's reconstruction and the film's placing, and DFT relaxed the lowest that it found, with the ceramic's lower half held and the film's outer layers rigid. There is no dipole correction. Each material's crystal and surface energy, and an insulator's band edges, were calculated once beforehand, and aren't among this design's timed runs.", "check_against_measurements": {"summary": "The work of adhesion was compared with published wetting, mostly read at second hand (Harding 1970, Ogino 1973, Li 1992, Gladkikh 2015, and others). Nearly all is of liquid drops, whose works were divided by 0.78, the median ratio of the liquids' measured tensions to the calculated surface energies. On 46 pairs, changes were 0.73 J/m² off, against 0.84 for predicting none, but changes of substrate alone were no better than predicting none, and Fe, Co and Ni on silica came out about 1 J/m² too low. So the least change is supported only for a change of metal. A single contact angle, fitted to all pairs, does better, at 0.60. Pairs that reacted in the laboratory were left out, though some are allowed here, such as Ti on MgO. The angle was not scored, and the height and the barrier are unchecked. Three pairs that were found later, on Y₂O₃ and BaTiO₃, were missed by 0.4 to 0.6 J/m², and leave those figures nearly as they are. Only 16 of the listed crystals were compared, so the rest are unchecked, as are films of Sb, Bi and compounds.", "properties": {"work of adhesion": {"bar": "missed, with an error in a change of 0.73 J/m² where at most 0.45 was allowed, and 73% of signs right where 80% were needed", "least_change_taken_as_resolved": "0.8 J/m²"}}, "failed": {"a work of adhesion's change between two substrates": "an error in a change of 0.68 J/m², against a bar of 0.45 and 0.60 for predicting no change"}}, "known_limit": "The work to part is the strained film's, while the metal's surface energy is the unstrained one. The contact angle, the cap on the work of adhesion and any interface energy therefore mix the two, and may be biased where the strain changes the film's area by over 5%, as it does in this cell. The size of that bias wasn't calculated.", "work_of_adhesion_J_per_m2": 1.46, "work_to_part_J_per_m2": 1.46, "work_to_part_before_sides_relax_J_per_m2": 1.98, "work_to_part_by_PET_MAD_J_per_m2": 0.98, "contact_angle_degrees": 117, "metal_surface_energy_J_per_m2": 2.67, "ceramic_surface_energy_mean_of_both_faces_J_per_m2": 1.38, "first_layer_above_highest_ceramic_atom_angstrom": 1.59, "first_layer_to_nearest_ceramic_atom": {"Rh–O": {"least_angstrom": 2.07, "mean_angstrom": 2.47}, "Rh–Zr": {"least_angstrom": 2.64, "mean_angstrom": 3.13}}, "area_angstrom2": 133.0, "film_principal_strains": [0.0527, 0.017], "angle_as_laid_between_film_shortest_in_plane_bond_and_face_shortest_repeat_degrees": 13.6, "k_mesh": [4, 2, 1], "electron_barrier_with_HSE06_edges_eV": 2.02, "ceramic_HSE06_gap_on_its_mesh_eV": 5.23, "barrier_range_over_the_middle_atoms_eV": 0.78, "barrier_definition": "The bulk's HSE06 conduction edge, lined up on the electrostatic potential at the slab's middle atoms, less the slab's r²SCAN+rVV10 Fermi level. The range is the span of those atoms' line-ups. That span is between single sites of a thin, relaxed slab, and isn't the mean's error. In 101 test designs the innermost atoms alone moved the mean by at most about 0.25 eV.", "bulk_HSE06_and_r2SCAN_edges_seconds_on_16_CPUs": 103, "structure_relaxed_by_PET_MAD": {"cell_angstrom": [[3.255, 6.566, 0.0], [-17.009, 6.566, 0.0], [0.0, 0.0, 27.893]], "elements": ["O", "O", "O", "O", "O", "O", "O", "O", "O", "Zr", "Zr", "Zr", "O", "O", "O", "Zr", "Zr", "Zr", "Zr", "Zr", "Zr", "O", "O", "O", "Zr", "Zr", "Zr", "O", "O", "O", "O", "O", "O", "O", "O", "O", "O", "O", "O", "O", "O", "O", "O", "O", "O", "Zr", "Zr", "Zr", "O", "O", "O", "Zr", "Zr", "Zr", "Zr", "Zr", "Zr", "O", "O", "O", "Zr", "Zr", "Zr", "O", "O", "O", "O", "O", "O", "O", "O", "O", "O", "O", "O", "O", "O", "O", "O", "O", "O", "Zr", "Zr", "Zr", "O", "O", "O", "Zr", "Zr", "Zr", "Zr", "Zr", "Zr", "O", "O", "O", "Zr", "Zr", "Zr", "O", "O", "O", "O", "O", "O", "O", "O", "O", "Rh", "Rh", "Rh", "Rh", "Rh", "Rh", "Rh", "Rh", "Rh", "Rh", "Rh", "Rh", "Rh", "Rh", "Rh", "Rh", "Rh", "Rh", "Rh", "Rh", "Rh", "Rh", "Rh", "Rh", "Rh", "Rh", "Rh", "Rh", "Rh", "Rh", "Rh", "Rh", "Rh", "Rh", "Rh", "Rh", "Rh", "Rh", "Rh", "Rh", "Rh", "Rh", "Rh", "Rh", "Rh", "Rh", "Rh", "Rh", "Rh", "Rh", "Rh", "Rh", "Rh", "Rh", "Rh", "Rh", "Rh", "Rh", "Rh", "Rh", "Rh", "Rh", "Rh", "Rh", "Rh", "Rh", "Rh", "Rh", "Rh", "Rh", "Rh", "Rh", "Rh", "Rh", "Rh", "Rh", "Rh", "Rh", "Rh", "Rh"], "positions_angstrom": [[-8.527, 8.137, 5.5], [-1.772, 8.137, 5.5], [-15.281, 8.137, 5.5], [-5.552, 9.013, 5.938], [-2.052, 2.448, 5.938], [-12.307, 9.013, 5.938], [-10.285, 5.801, 6.017], [-3.531, 5.801, 6.017], [-13.785, 12.367, 6.017], [-3.543, 8.064, 6.373], [-0.044, 1.498, 6.373], [-10.298, 8.064, 6.373], [-6.641, 3.634, 6.358], [0.113, 3.634, 6.358], [-10.141, 10.199, 6.358], [-8.654, 4.407, 6.643], [-1.899, 4.407, 6.643], [-12.154, 10.973, 6.643], [-5.319, 5.115, 6.913], [1.436, 5.115, 6.913], [-12.073, 5.115, 6.913], [-7.284, 6.0, 6.698], [-0.53, 6.0, 6.698], [-14.039, 6.0, 6.698], [-7.156, 8.067, 6.938], [-3.656, 1.501, 6.938], [-13.91, 8.067, 6.938], [-7.359, 10.236, 7.44], [-3.859, 3.671, 7.44], [-14.114, 10.236, 7.44], [-5.155, 7.091, 7.634], [1.6, 7.091, 7.634], [-11.909, 7.091, 7.634], [-9.124, 8.015, 7.989], [-2.37, 8.015, 7.989], [-15.879, 8.015, 7.989], [-8.408, 4.09, 8.623], [-1.653, 4.09, 8.623], [-11.908, 10.656, 8.623], [-5.605, 4.805, 9.0], [1.15, 4.805, 9.0], [-12.359, 4.805, 9.0], [-6.884, 8.273, 9.226], [-3.384, 1.708, 9.226], [-13.639, 8.273, 9.226], [-7.13, 10.483, 9.546], [-3.63, 3.917, 9.546], [-13.884, 10.483, 9.546], [-10.166, 5.962, 9.634], [-3.412, 5.962, 9.634], [-13.666, 12.528, 9.634], [-5.38, 6.855, 9.808], [1.375, 6.855, 9.808], [-12.134, 6.855, 9.808], [-8.865, 7.52, 9.969], [-2.111, 7.52, 9.969], [-15.62, 7.52, 9.969], [-4.067, 8.423, 10.13], [-0.572, 1.846, 10.141], [-10.823, 8.419, 10.127], [-7.122, 3.882, 10.242], [-0.36, 3.876, 10.237], [-10.615, 10.439, 10.24], [-7.349, 6.118, 10.581], [-0.6, 6.09, 10.572], [-14.105, 6.094, 10.567], [-8.628, 9.56, 10.806], [-5.138, 2.976, 10.798], [-15.39, 9.546, 10.809], [-9.05, 3.764, 11.145], [-2.307, 3.733, 11.124], [-12.569, 10.315, 11.143], [-5.142, 6.494, 11.834], [1.582, 6.4, 11.83], [-11.916, 6.483, 11.858], [-9.102, 7.32, 12.202], [-2.353, 7.25, 12.186], [-15.872, 7.264, 12.177], [-6.853, 4.177, 12.369], [-0.131, 4.092, 12.381], [-10.379, 10.684, 12.373], [-7.099, 6.408, 12.706], [-0.384, 6.306, 12.723], [-13.892, 6.332, 12.699], [-6.926, 8.427, 12.965], [-3.478, 1.783, 12.981], [-13.721, 8.357, 12.973], [-8.887, 9.321, 13.013], [-5.411, 2.716, 12.964], [1.322, 2.684, 13.007], [-5.543, 9.997, 13.162], [-2.113, 3.339, 13.123], [-12.375, 9.938, 13.145], [-7.532, 10.856, 13.226], [-4.099, 4.262, 13.172], [-14.362, 10.778, 13.281], [-3.834, 6.301, 13.415], [2.877, 6.313, 13.412], [-10.586, 6.339, 13.453], [-4.023, 8.613, 13.744], [-0.662, 1.902, 13.706], [-10.869, 8.544, 13.75], [-8.582, 5.451, 13.845], [-1.922, 5.303, 13.837], [-12.178, 11.937, 13.821], [-5.735, 6.295, 14.336], [0.923, 6.129, 14.321], [-12.615, 6.005, 14.315], [-4.34, 2.531, 15.944], [-5.051, 5.105, 15.958], [-7.958, 5.732, 15.946], [-10.489, 6.433, 16.111], [-13.193, 7.112, 15.949], [-15.874, 7.792, 15.96], [-1.528, 1.917, 15.936], [-2.952, 7.146, 16.008], [-5.832, 7.733, 15.974], [-8.542, 8.407, 15.938], [-11.163, 9.027, 15.826], [-13.952, 9.71, 15.96], [-16.611, 10.352, 16.012], [-2.311, 4.546, 15.903], [-7.049, 3.109, 15.875], [-9.824, 3.768, 15.996], [-12.448, 4.487, 15.902], [-12.014, 11.698, 15.913], [-14.687, 12.336, 16.036], [-0.308, 6.496, 15.995], [-3.112, 1.456, 18.061], [-3.899, 4.081, 18.016], [-6.674, 4.639, 18.026], [-9.331, 5.316, 18.138], [-12.07, 6.012, 18.143], [-14.744, 6.673, 18.072], [-17.447, 7.328, 18.117], [-1.849, 6.064, 18.084], [-4.596, 6.671, 18.095], [-7.353, 7.274, 18.07], [-10.05, 8.006, 18.128], [-12.768, 8.644, 18.033], [-15.494, 9.3, 18.122], [-1.223, 3.393, 18.084], [-5.862, 2.105, 18.118], [-5.415, 9.229, 18.046], [-8.154, 9.948, 18.069], [-10.827, 10.588, 18.016], [-13.492, 11.285, 18.062], [-16.238, 11.904, 18.152], [-2.012, 0.325, 20.206], [-2.737, 2.951, 20.206], [-5.451, 3.608, 20.206], [-8.165, 4.265, 20.206], [-10.879, 4.921, 20.206], [-13.593, 5.578, 20.206], [-16.307, 6.234, 20.206], [-0.747, 4.921, 20.206], [-3.461, 5.578, 20.206], [-6.175, 6.234, 20.206], [-8.889, 6.891, 20.206], [-11.603, 7.547, 20.206], [-14.318, 8.204, 20.206], [-17.032, 8.861, 20.206], [-1.472, 7.547, 20.206], [-4.186, 8.204, 20.206], [-6.9, 8.861, 20.206], [-9.614, 9.517, 20.206], [-12.328, 10.174, 20.206], [-15.042, 10.83, 20.206], [-4.304, 2.514, 22.393], [-5.029, 5.14, 22.393], [-7.743, 5.797, 22.393], [-10.457, 6.453, 22.393], [-13.171, 7.11, 22.393], [-15.885, 7.766, 22.393], [-1.59, 1.857, 22.393], [-3.039, 7.11, 22.393], [-5.754, 7.766, 22.393], [-8.468, 8.423, 22.393], [-11.182, 9.08, 22.393], [-13.896, 9.736, 22.393], [-16.61, 10.393, 22.393], [-2.315, 4.484, 22.393], [-7.019, 3.17, 22.393], [-9.733, 3.827, 22.393], [-12.447, 4.484, 22.393], [-11.906, 11.706, 22.393], [-14.62, 12.362, 22.393], [-0.325, 6.453, 22.393]]}, "structure_relaxed_by_DFT": {"cell_angstrom": [[3.255, 6.566, 0.0], [-17.009, 6.566, 0.0], [0.0, 0.0, 27.893]], "elements": ["O", "O", "O", "O", "O", "O", "O", "O", "O", "Zr", "Zr", "Zr", "O", "O", "O", "Zr", "Zr", "Zr", "Zr", "Zr", "Zr", "O", "O", "O", "Zr", "Zr", "Zr", "O", "O", "O", "O", "O", "O", "O", "O", "O", "O", "O", "O", "O", "O", "O", "O", "O", "O", "Zr", "Zr", "Zr", "O", "O", "O", "Zr", "Zr", "Zr", "Zr", "Zr", "Zr", "O", "O", "O", "Zr", "Zr", "Zr", "O", "O", "O", "O", "O", "O", "O", "O", "O", "O", "O", "O", "O", "O", "O", "O", "O", "O", "Zr", "Zr", "Zr", "O", "O", "O", "Zr", "Zr", "Zr", "Zr", "Zr", "Zr", "O", "O", "O", "Zr", "Zr", "Zr", "O", "O", "O", "O", "O", "O", "O", "O", "O", "Rh", "Rh", "Rh", "Rh", "Rh", "Rh", "Rh", "Rh", "Rh", "Rh", "Rh", "Rh", "Rh", "Rh", "Rh", "Rh", "Rh", "Rh", "Rh", "Rh", "Rh", "Rh", "Rh", "Rh", "Rh", "Rh", "Rh", "Rh", "Rh", "Rh", "Rh", "Rh", "Rh", "Rh", "Rh", "Rh", "Rh", "Rh", "Rh", "Rh", "Rh", "Rh", "Rh", "Rh", "Rh", "Rh", "Rh", "Rh", "Rh", "Rh", "Rh", "Rh", "Rh", "Rh", "Rh", "Rh", "Rh", "Rh", "Rh", "Rh", "Rh", "Rh", "Rh", "Rh", "Rh", "Rh", "Rh", "Rh", "Rh", "Rh", "Rh", "Rh", "Rh", "Rh", "Rh", "Rh", "Rh", "Rh", "Rh", "Rh"], "positions_angstrom": [[-8.527, 8.137, 5.5], [-1.772, 8.137, 5.5], [-15.281, 8.137, 5.5], [-5.552, 9.013, 5.938], [-2.052, 2.448, 5.938], [-12.307, 9.013, 5.938], [-10.285, 5.801, 6.017], [-3.531, 5.801, 6.017], [-13.785, 12.367, 6.017], [-3.543, 8.064, 6.373], [-0.044, 1.498, 6.373], [-10.298, 8.064, 6.373], [-6.641, 3.634, 6.358], [0.113, 3.634, 6.358], [-10.141, 10.199, 6.358], [-8.654, 4.407, 6.643], [-1.899, 4.407, 6.643], [-12.154, 10.973, 6.643], [-5.319, 5.115, 6.913], [1.436, 5.115, 6.913], [-12.073, 5.115, 6.913], [-7.284, 6.0, 6.698], [-0.53, 6.0, 6.698], [-14.039, 6.0, 6.698], [-7.156, 8.067, 6.938], [-3.656, 1.501, 6.938], [-13.91, 8.067, 6.938], [-7.359, 10.236, 7.44], [-3.859, 3.671, 7.44], [-14.114, 10.236, 7.44], [-5.155, 7.091, 7.634], [1.6, 7.091, 7.634], [-11.909, 7.091, 7.634], [-9.124, 8.015, 7.989], [-2.37, 8.015, 7.989], [-15.879, 8.015, 7.989], [-8.408, 4.09, 8.623], [-1.653, 4.09, 8.623], [-11.908, 10.656, 8.623], [-5.605, 4.805, 9.0], [1.15, 4.805, 9.0], [-12.359, 4.805, 9.0], [-6.884, 8.273, 9.226], [-3.384, 1.708, 9.226], [-13.639, 8.273, 9.226], [-7.13, 10.483, 9.546], [-3.63, 3.917, 9.546], [-13.884, 10.483, 9.546], [-10.166, 5.962, 9.634], [-3.412, 5.962, 9.634], [-13.666, 12.528, 9.634], [-5.38, 6.855, 9.808], [1.375, 6.855, 9.808], [-12.134, 6.855, 9.808], [-8.865, 7.52, 9.969], [-2.111, 7.52, 9.969], [-15.62, 7.52, 9.969], [-4.075, 8.423, 10.127], [-0.585, 1.842, 10.151], [-10.837, 8.419, 10.132], [-7.119, 3.881, 10.237], [-0.354, 3.872, 10.242], [-10.607, 10.435, 10.241], [-7.353, 6.109, 10.556], [-0.604, 6.082, 10.56], [-14.114, 6.084, 10.542], [-8.629, 9.557, 10.779], [-5.138, 2.974, 10.773], [-15.394, 9.546, 10.792], [-9.055, 3.787, 11.134], [-2.303, 3.758, 11.111], [-12.579, 10.353, 11.139], [-5.144, 6.466, 11.81], [1.591, 6.297, 11.8], [-11.915, 6.421, 11.82], [-9.101, 7.305, 12.185], [-2.358, 7.239, 12.174], [-15.89, 7.24, 12.16], [-6.848, 4.149, 12.35], [-0.129, 4.051, 12.389], [-10.369, 10.647, 12.363], [-7.104, 6.388, 12.681], [-0.377, 6.284, 12.71], [-13.899, 6.307, 12.671], [-6.908, 8.406, 12.875], [-3.456, 1.763, 12.857], [-13.712, 8.332, 12.853], [-8.886, 9.287, 13.036], [-5.398, 2.707, 12.954], [1.31, 2.641, 13.035], [-5.538, 9.961, 13.135], [-2.114, 3.313, 13.097], [-12.361, 9.885, 13.116], [-7.527, 10.81, 13.286], [-4.102, 4.247, 13.152], [-14.365, 10.702, 13.41], [-3.821, 6.287, 13.395], [2.892, 6.27, 13.37], [-10.584, 6.309, 13.415], [-4.018, 8.596, 13.741], [-0.708, 1.838, 13.669], [-10.888, 8.503, 13.716], [-8.58, 5.42, 13.808], [-1.923, 5.284, 13.811], [-12.179, 11.895, 13.768], [-5.742, 6.297, 14.298], [0.924, 6.123, 14.301], [-12.623, 6.0, 14.266], [-4.39, 2.527, 15.882], [-5.094, 5.117, 15.905], [-7.957, 5.739, 15.877], [-10.5, 6.445, 16.047], [-13.194, 7.116, 15.908], [-15.873, 7.819, 15.879], [-1.523, 1.93, 15.834], [-3.014, 7.131, 15.962], [-5.853, 7.723, 15.91], [-8.551, 8.423, 15.881], [-11.195, 9.025, 15.787], [-13.962, 9.753, 15.85], [-16.633, 10.37, 15.952], [-2.307, 4.548, 15.845], [-7.101, 3.062, 15.79], [-9.851, 3.773, 15.916], [-12.506, 4.506, 15.851], [-12.022, 11.723, 15.868], [-14.725, 12.357, 15.971], [-0.346, 6.496, 15.952], [-3.13, 1.462, 18.001], [-3.904, 4.091, 17.974], [-6.686, 4.654, 17.976], [-9.333, 5.332, 18.078], [-12.097, 6.018, 18.084], [-14.764, 6.68, 18.012], [-17.473, 7.334, 18.046], [-1.878, 6.057, 18.036], [-4.64, 6.668, 18.049], [-7.37, 7.29, 18.014], [-10.066, 8.018, 18.07], [-12.788, 8.665, 17.97], [-15.498, 9.308, 18.06], [-1.24, 3.394, 18.024], [-5.876, 2.118, 18.056], [-5.419, 9.261, 17.988], [-8.153, 9.961, 18.021], [-10.83, 10.6, 17.963], [-13.515, 11.304, 18.01], [-16.251, 11.923, 18.103], [-2.027, 0.334, 20.132], [-2.752, 2.96, 20.132], [-5.466, 3.617, 20.132], [-8.18, 4.274, 20.132], [-10.894, 4.93, 20.132], [-13.608, 5.587, 20.132], [-16.322, 6.243, 20.132], [-0.762, 4.93, 20.132], [-3.476, 5.587, 20.132], [-6.19, 6.243, 20.132], [-8.904, 6.9, 20.132], [-11.618, 7.556, 20.132], [-14.333, 8.213, 20.132], [-17.047, 8.87, 20.132], [-1.487, 7.556, 20.132], [-4.201, 8.213, 20.132], [-6.915, 8.87, 20.132], [-9.629, 9.526, 20.132], [-12.343, 10.183, 20.132], [-15.057, 10.839, 20.132], [-4.32, 2.523, 22.319], [-5.044, 5.149, 22.319], [-7.758, 5.806, 22.319], [-10.472, 6.462, 22.319], [-13.186, 7.119, 22.319], [-15.9, 7.775, 22.319], [-1.606, 1.866, 22.319], [-3.054, 7.119, 22.319], [-5.769, 7.775, 22.319], [-8.483, 8.432, 22.319], [-11.197, 9.089, 22.319], [-13.911, 9.745, 22.319], [-16.625, 10.402, 22.319], [-2.33, 4.493, 22.319], [-7.034, 3.179, 22.319], [-9.748, 3.836, 22.319], [-12.462, 4.493, 22.319], [-11.921, 11.715, 22.319], [-14.635, 12.371, 22.319], [-0.34, 6.462, 22.319]]}, "run_times": ["search of a film's placings with PET-MAD (188 atoms): 166 s on 16 vCPUs (AMD EPYC).", "r²SCAN+rVV10 relaxation of a slab, 5 runs (80 to 188 atoms): 90 to 1,145 s each on 16 vCPUs (AMD EPYC, Intel Xeon).", "r²SCAN+rVV10 levels of a slab (188 atoms): 215 s on 16 vCPUs (AMD EPYC)."]}